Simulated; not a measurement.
{"film": "Rh", "face": "Rh(111)", "precursor": "[RhCl(CO)2]2", "co_reactants": ["CH3OH"], "about": "A calculated cycle of thermal atomic layer deposition (ALD), in growth on one face of the film itself, so it says nothing of nucleation on another material. Its values are calculated, and use a measurement only where they say so. The precursor and the process may never have been tried, and volatility wasn't calculated. * marks an adsorbed species, (g) a gas and (s) a solid. Formulas show which atoms are joined, and no multiple bonds.", "caveat": "In rev-vdW-DF2's tests of this slab with Cl, CO and an adatom, a finer k-mesh than the energies' moved an energy of adsorption by up to 0.01 eV (0.6%), a wider cell (where the site was the same) by 0.04 eV (2.1%), and more held layers by 0.06 eV (3.0%), where the percentages are of those energies' mean size. The clean slab has no moment in rev-vdW-DF2, but r²SCAN+rVV10 has a magnetic state that is 3 meV an atom lower, which isn't used.", "series": ["Thermal ALD on Rh(111) with CH3OH, in which the metal's precursor changes", "Thermal ALD on Rh(111) from [RhCl(CO)2]2, in which the co-reactant changes", "Thermal ALD from [RhCl(CO)2]2 and CH3OH, in which the film or its face changes"], "conditions": "[RhCl(CO)2]2 at 10 Pa for 2 s, then CH3OH at 100 Pa for 10 s, each followed by 5 s in vacuum. Single RhCl(CO)2 units are in equilibrium with larger molecules, which are taken to land as such units with no barrier.", "method": {"slab": "The slab was cut from the crystal at rev-vdW-DF2's lattice (a = 3.811 Å), and is 6.6 Å thick, with its lowest 50% of atoms held.", "dft": "Plane-wave PAW DFT in our DFT code. Each adsorbed fragment and each step was calculated alone on a slab about 11 to 14 Å wide. Learned potentials proposed poses and paths, and rev-vdW-DF2 gave the structures and the adsorbates' harmonic vibrations. r²SCAN+rVV10, optB88-vdW and RPBE are single points on those. optB88-vdW is close kin to rev-vdW-DF2, so their agreement shows little. RPBE has no dispersion, and can leave a molecule unbound on those structures, which acts as a false barrier to its landing, so its kinetics means little for bulky precursors.", "network": "The steps were listed by rule: the loss of each ligand, the scissions of small fragments, chosen transfers of H and of ligands, and the ways to volatile products. A step outside that list may be faster. A metal complex or silane that any of our cycles doses is taken only in the pose in which it lands, even where a step makes it on the face. Some have a form that is lower by 0.2 to about 2 eV, so such a step can be far too slow. No step here joins C* to C2*, which can matter. ", "rates": "Harmonic transition-state theory, on the adsorbates' own modes less a saddle's lowest, with those under 50 cm⁻¹ raised to that, and ideal gases with their full entropy. There's no tunnelling, and equivalent paths count once. Diffusion and a molecule's landing in its adsorbed state are assumed to have no barrier. An atom joins or leaves a solid, with no barrier, as a bare adatom. On a flat face a lone one usually lies well above the solid, so the last ligand may leave more easily at a real step or island. A metal atom can also do so with one of the face's O, as at a kink, and in a further run with one halogen. Either can give etching, which may or may not be real. Where DFT's layers of a compound film's own elements, or of Al or Zn, gather into islands, atoms also pass straight between those and the solids, which can speed etching as well as growth, though a step's values are a lone adatom's. Other atoms first have to leave theirs.", "simulation": "Our own mean-field rate equations, with 15 sites a nm² and nothing fitted to measurements, ran from the clean face for up to 100 cycles. Residues can go on building up for thousands, so even a growth that isn't marked as still changing may later fall, or stop. By-products never return, one with a metal, Si or B but no C or H leaves no faster than its vapour pressure in that functional allows (where it isn't also a reactant, and the calculated solids and 100 Pa of O2 can make it up; RPBE's is often many powers of ten above the others', and can give false etching), and the face keeps its structure. In a cycle, residues stay on top and block the face, and a solid that their chemical potentials favour is only noted. The precursor was also run by itself, on the steps that all its cycles on this face share, and once more with its metal's carbides, nitrides, oxides and phosphides free to grow and one atomic layer of the film within reach. Any carbon of its own can also become graphite, with no barrier, in a third such run, and in no other. In those three its own O, and its N except on a nitride, are crowded as its other fragments are. No other solid has a surface of its own, so the model can miss the growth of an oxide that ends a real window. The cycles ended sooner only where they repeated exactly, or were very slow to integrate. Any others are marked as still changing if their deposit varied by over 5% plus 0.005 atoms a nm² in the last 30, unless they swing. A swing's mean can depend on the time steps. Bare foreign adatoms that are under 1e-20 a site name no solid, unless the face also holds islands of them, or bare carbon chains. A gas whose solids weren't calculated is assumed to have another halide's vapour pressure: RhCl3 takes RhI3's. In rev-vdW-DF2 at 300 °C, 37 pairs of one metal's like chlorides, bromides and iodides, of which at least one was under 100 Pa, differed by a mean 0.8 powers of ten (6% of the free energy of vaporisation), and Mo's and Rh's fluorides by up to 4.", "crowding": "A fragment's binding weakens as in DFT's layers of it, or of one with the same two or more atoms other than H, and steeply beyond the densest, which a small cell can make too sharp for a large ligand. Any other, and NH3, is raised by the layer's spreading pressure times its van der Waals footprint, and if it's volatile by at most its binding. Any attraction in DFT's layers is left out, unless single atoms gather into islands. A gas with a calculated vapour pressure counts as volatile above 1e-4 Pa, a sharp switch that can itself start or stop the growth. Only this cycle's own layers lend their curves, so another cycle on this face may crowd the same fragment differently. A molecule that may lie on top of the layer takes almost no room, so one that evaporates slowly can pile up past a layer. A metal complex's saddle is raised as its reactants are, and any other by the mean of its two sides. There are no hydrogen bonds between unlike species, so NH3 and H2O are hindered too much. In 5678 of our rev-vdW-DF2 calculations of a fragment or a saddle in a layer of another, made after this rule was chosen, the mean rise was 0.52 eV, and 0.80 eV by this rule, whose mean error was 0.50 eV (77% of the rises' mean size). 40% of those layers were of O, CO, Cl or F, and 75% on pure metals. A full layer can jam, since a step's products need their whole size in it, which can give a false lack of growth. Growth can be very sensitive to those sizes: making one residue 7% smaller cut one cycle's a hundredfold, and giving fragments that differ only in H their own sizes, in place of one, moved some onsets by over 200 K, in several functionals alike. The model also assumes that H crowds only H, that bare metal atoms crowd only each other, that a co-reactant's own O, N, halogen, Si, B, Al or Zn species crowd only each other (but for O beside a halide or oxide precursor), and that all the rest crowd each other. In DFT's layers those groups do crowd each other. The assumption stands in for a real layer's defects and for reactions on top of it, so the groups' amounts can add up to more than a real face holds. One further run has a single group."}, "checks_against_measurements": ["This model missed our pass mark against published processes (70% of each outcome right, and temperatures within 50 K, better than guessing their median and 75% in order). So did an earlier version, whose cases guided its changes. It ran at its own doses, on flat faces, and is fitted to no case, but wasn't built blind to any. Growth counted, self-limited or not, at any temperature that the paper tried, unless one foreign solid stayed favoured. The figures are rev-vdW-DF2's. Its new cases are too few for a pass. Of 6 processes that grew the metal, it grew it in 3, but all of those are just old cases with one more dose. In 6 that grew an oxide or a nitride, it grew no metal, but nothing else either. For 7 precursors, its temperatures of decomposition were a mean 219 K from the published ones (42% of the absolute temperature; +162 K with its sign), or 120 K (23%; +40 K) if their carbon can become graphite, against 85 K for guessing their median. Many of the published ones are only upper bounds, and one is disputed. On the old cases, which are no test of the changes, it grew the metal in 19 of the 24 that did (RPBE in 4, and rev-vdW-DF2 in 2 if every adsorbate crowds every other), and wrongly in 3 of the 11 that didn't. It was off by 78 K (16%; +58 K) in 18 lowest reported temperatures of growth, against 47 K for guessing, and by 267 K (50%; +255 K) in 8 of decomposition, or 126 K (24%; +37 K) with graphite, against 86 K. Temperatures outside 50 to 650 °C count as those ends, and without graphite 9 of the 15 precursors didn't decompose below 650 °C. Most of the processes that grew the metal burn the ligands of Ru, Rh or Ir, and none confirms the model's growth from a chloride, or of a silicide or an aluminide.", "Against the tabulated enthalpies of 26 whole reactions of 12 precursors (halides, carbonyls and RuO₄), for each molecule of precursor, the mean absolute error was 1.57 eV (47% of the mean size) in rev-vdW-DF2, 1.59 (47%) in r²SCAN+rVV10, 1.94 (57%) in optB88-vdW and 1.76 (52%) in RPBE. Every one was too far uphill in every method, so the methods' spread doesn't show this error. VASP repeated three of them in all but RPBE, and was a further 0.05 to 0.36 eV uphill (2% to 13% of the error). In rev-vdW-DF2, 93 differences between them of over 0.3 eV (5.1 on average) were 15% off, and 95% had the right sign. So rev-vdW-DF2 missed our pass mark (0.5 eV and 15%). For 3 that burn two precursors' ligands, the mean absolute error was 5.53 eV (8.9% of the mean size) in rev-vdW-DF2, 4.46 (7.1%) in r²SCAN+rVV10, 5.67 (9.1%) in optB88-vdW and 4.88 (7.8%) in RPBE. So rev-vdW-DF2 missed our pass mark (the same).", "Against 15 barriers of small molecules on Ru, Rh, Ir and NiAl, derived from measurements (three are those of functionals that match molecular beams, one of them RPBE), the mean absolute error was 0.41 eV (46% of the mean size) in rev-vdW-DF2, 0.50 (55%) in r²SCAN+rVV10, 0.35 (39%) in optB88-vdW and 0.16 (18%) in RPBE. On average rev-vdW-DF2 put the 7 from the gas 0.56 eV (77%) too low, the 5 splittings on the surface 0.29 eV (31%) too low and the 3 recombinations 0.28 eV (22%) too high. In rev-vdW-DF2, 29 differences between them of over 0.2 eV (0.87 on average) were 58% off, and 86% had the right sign. So rev-vdW-DF2 missed our pass mark (0.2 eV and 25%, with differences under 50% off and 85% right in sign). RPBE met it. Trends between faces are barely tested. No measured case had a halogen, a precursor or a large ligand, or was on Mo or a silicide.", "Against 9 binding energies of H, O and small molecules on Ru, Rh and Ir, derived from measurements, the mean absolute error was 0.33 eV (29% of the mean size) in rev-vdW-DF2, 0.49 (43%) in r²SCAN+rVV10, 0.33 (29%) in optB88-vdW and 0.29 (25%) in RPBE. In rev-vdW-DF2, all of them were too strong. RPBE's error is mostly that of NH₃ and two alkanes, which it binds too weakly or not at all. In rev-vdW-DF2, 7 differences between them of over 0.2 eV (0.61 on average) were 25% off, and 100% had the right sign. So rev-vdW-DF2 missed our pass mark (0.2 eV and 25%, with differences under 50% off and 85% right in sign). Trends between faces are barely tested. No measured case had a halogen, a precursor or a large ligand, or was on Mo or a compound."], "this_network": {"fragments": 44, "steps": {"with a saddle": 64, "with no saddle on their lowest proposed path": 3, "with an estimated top": 3, "dropped, since a fragment of theirs falls apart by itself": 1}, "layers": 11}, "how_steps_are_given": "Each functional's list is the reaction energy and the barrier (electronic, in eV), and log10 of the rate constant per second at 200, 300 and 400 °C. All are for the bare face, and count from reactants that lie apart, so crowding changes them. A rate is the constant times each reactant's coverage, and a landing's is for one site at its dose's pressure. The bonds and the prefactor are rev-vdW-DF2's, and the prefactor goes with the electronic barrier at 300 °C. The lists of fastest steps rank only scissions, chosen transfers and desorption, and not additions or most other reverse steps, which may be faster.", "cycle": {"simulation": "rev-vdW-DF2's at 250 °C", "outcome": "unlimited growth", "its last cycle's balance for each Rh atom, to two figures, without traces but with side reactions, which an endless supply of gas can make huge": "RhCl(CO)2(g) → Rh(s) + 0.5 Cl2(g) + 2 CO(g)", "doubt": "For its gases to leave at 250 °C, the model's crowding has to weaken their binding: Cl2's by at least 2.6 eV. On a real face they may stay, or react in another way.", "route": "One closed route along that cycle's net flows, for one unit of Rh. Others run beside it, so its net reaction needn't be the balance. On balance this route takes up no CH3OH.", "net": {"reaction": "RhCl(CO)2(g) → Rh(s) + 1/2 Cl2(g) + 2 CO(g)", "electronic energy, and free energy at 200, 300 and 400 °C with each gas at 1 bar, in eV": {"rev-vdW-DF2": [1.33, 0.39, 0.22, 0.04], "r²SCAN+rVV10": [1.46, 0.52, 0.35, 0.18], "optB88-vdW": [1.31, 0.38, 0.2, 0.03], "RPBE": [1.7, 0.77, 0.59, 0.42]}, "agreement": "The functionals agree on the sign at 300 °C, where they differ by up to 0.39 eV, or 115% of its mean size.", "by_other_methods": {"about": "Enthalpy at 298 K, partly from measurement. The gases and the solid's free atoms are in each method, in Gaussians, with rev-vdW-DF2's vibrations. The atoms condense by their elements' measured enthalpies of sublimation (CRC Handbook, 2000), and a compound forms from its elements in rev-vdW-DF2. It has no spin–orbit coupling, whose lowering of a heavy atom would put deposition further downhill. No rate or simulation uses it. Against the tabulated enthalpies of 12 reductions of gaseous halides and oxides by H₂, the mean absolute error was 0.46 eV (20% of the mean size) in ωB97M-V, 0.55 (23%) in ωB97M(2) and 0.35 (15%) in CCSD(T). So ωB97M-V missed our pass mark (0.5 eV and 15%). On the 26 reactions by which the slabs' methods were checked, the mean absolute error was 0.72 eV (21% of the mean size) in ωB97M-V, 0.85 (25%) in ωB97M(2) and 0.32 (9.4%) in CCSD(T). On the 3 that burn ligands, the mean absolute error was 1.68 eV (2.7% of the mean size) in ωB97M-V, 1.68 (2.7%) in ωB97M(2) and 0.32 (2.1%) in CCSD(T) (on the 1 that gave a value). No scored case had Rh or Ir.", "enthalpy_at_25_°C_eV": {"CCSD(T)": 0.54, "ωB97M-V": 0.2, "ωB97M(2)": 0.73}}}, "doses": [{"dose": "[RhCl(CO)2]2", "sum": "RhCl(CO)2(g) → Rh(s) + 1/2 Cl2(g) + 2 CO(g)", "steps": [{"step": "RhCl(CO)2(g) → RhCl(CO)2*", "rev-vdW-DF2": [-3.58, 0.0, -1.6, 0.5, 2.0], "r²SCAN+rVV10": [-4.14, 0.0, -2.8, -0.5, 1.1], "optB88-vdW": [-3.53, 0.0, -1.8, 0.4, 1.8], "RPBE": [-1.92, 0.0, 1.5, 3.0, 3.6]}, {"step": "RhCl(CO)2* → RhCl(CO)* + CO*", "rev-vdW-DF2": [-0.39, 0.29, 10.1, 10.6, 11.0], "r²SCAN+rVV10": [-0.37, 0.31, 9.8, 10.4, 10.8], "optB88-vdW": [-0.37, 0.27, 10.2, 10.7, 11.1], "RPBE": [-0.46, 0.26, 10.4, 10.9, 11.2], "bonds_at_the_saddle": "Rh–C 2.51 Å", "log10_prefactor": 13.1}, {"step": "RhCl(CO)* → RhCl* + CO*", "rev-vdW-DF2": [0.47, 0.49, 7.5, 8.4, 9.0], "r²SCAN+rVV10": [0.51, 0.51, 7.3, 8.2, 8.9], "optB88-vdW": [0.5, 0.53, 7.1, 8.1, 8.7], "RPBE": [0.54, 0.63, 6.1, 7.2, 8.0], "bonds_at_the_saddle": "Rh–O 2.75 Å", "log10_prefactor": 12.7}, {"step": "RhCl* → Rh* + Cl*", "rev-vdW-DF2": [-0.02, 0.23, 10.1, 10.5, 10.8], "r²SCAN+rVV10": [-0.03, 0.24, 10.0, 10.4, 10.8], "optB88-vdW": [0.03, 0.26, 9.7, 10.2, 10.6], "RPBE": [0.07, 0.32, 9.2, 9.7, 10.2], "bonds_at_the_saddle": "Rh–Cl 2.86 Å", "log10_prefactor": 12.5}, {"step": "CO* → CO(g)", "times": "2", "rev-vdW-DF2": [2.1, 2.1, -5.7, -1.9, 0.7], "r²SCAN+rVV10": [2.3, 2.3, -7.8, -3.7, -0.8], "optB88-vdW": [2.0, 2.0, -4.6, -1.0, 1.5], "RPBE": [1.58, 1.58, -0.2, 2.7, 4.6], "log10_prefactor": 16.6}, {"step": "2 Cl* → Cl2(g)", "times": "1/2", "note": "No minimum was found for Cl2*, whose pieces stand for it.", "rev-vdW-DF2": [4.38, 4.38, -30.0, -22.0, -16.4], "r²SCAN+rVV10": [5.01, 5.01, -36.7, -27.6, -21.2], "optB88-vdW": [4.31, 4.31, -29.2, -21.4, -15.9], "RPBE": [3.31, 3.31, -18.7, -12.7, -8.5], "log10_prefactor": 16.4}, {"step": "Rh* → Rh(s)", "reaction_energy_eV": {"rev-vdW-DF2": -1.55, "r²SCAN+rVV10": -1.62, "optB88-vdW": -1.47, "RPBE": -1.36}}]}]}, "competing_reactions": {"fastest_steps_of_each_reactant_and_ligand": {"RhCl(CO)2*": [{"step": "RhCl(CO)2* → RhCl(CO)* + CO*", "values": "as above"}, {"step": "RhCl(CO)2* → Rh(CO)2* + Cl*", "rev-vdW-DF2": [-0.25, 0.23, 10.1, 10.5, 10.8], "r²SCAN+rVV10": [-0.31, 0.25, 9.9, 10.3, 10.7], "optB88-vdW": [-0.15, 0.24, 10.1, 10.5, 10.8], "RPBE": [-0.09, 0.19, 10.5, 10.9, 11.1], "bonds_at_the_saddle": "Rh–Cl 3.29 Å", "log10_prefactor": 12.6}, {"step": "RhCl(CO)2* + H* → Rh(CO)2* + HCl*", "note": "Its lowest proposed path only rose, with no saddle, so the barrier is a lower bound for that path.", "rev-vdW-DF2": [1.27, 0.7], "r²SCAN+rVV10": [1.42, 1.99, -5.5, -1.8, 0.8], "optB88-vdW": [1.28, 1.62, -1.6, 1.5, 3.6], "RPBE": [1.2, 1.36, 1.2, 3.8, 5.5], "log10_prefactor": 15.7}, {"step": "RhCl(CO)2* → RhCl(CO)2(g)", "rev-vdW-DF2": [3.58, 3.58, -19.3, -12.8, -8.3], "r²SCAN+rVV10": [4.14, 4.14, -25.3, -17.7, -12.5], "optB88-vdW": [3.53, 3.53, -18.9, -12.4, -8.0], "RPBE": [1.92, 1.92, -1.7, 1.7, 4.1], "log10_prefactor": 18.6}], "CH3OH*": [{"step": "CH3OH* → CH3OH(g)", "rev-vdW-DF2": [0.66, 0.66, 9.6, 10.7, 11.4], "r²SCAN+rVV10": [0.82, 0.82, 7.9, 9.2, 10.1], "optB88-vdW": [0.7, 0.7, 9.2, 10.3, 11.1], "RPBE": [0.03, 0.03, 13.0, 13.1, 13.1], "log10_prefactor": 16.5}, {"step": "CH3OH* → CH2OH* + H*", "rev-vdW-DF2": [-0.13, 0.68, 6.4, 7.4, 8.1], "r²SCAN+rVV10": [-0.22, 0.65, 6.8, 7.7, 8.4], "optB88-vdW": [-0.04, 0.79, 5.2, 6.4, 7.3], "RPBE": [0.12, 0.89, 4.1, 5.5, 6.5], "bonds_at_the_saddle": "C–H 1.47 Å", "log10_prefactor": 13.4}, {"step": "CH3OH* → CH3O* + H*", "rev-vdW-DF2": [-0.2, 0.81, 6.1, 7.2, 8.0], "r²SCAN+rVV10": [-0.3, 0.86, 5.6, 6.8, 7.7], "optB88-vdW": [-0.15, 0.85, 5.7, 6.9, 7.8], "RPBE": [0.04, 0.93, 4.8, 6.1, 7.1], "bonds_at_the_saddle": "O–H 1.56 Å", "log10_prefactor": 14.3}], "CO*": [{"step": "CO* → CO(g)", "values": "as above"}, {"step": "CO* → C* + O*", "rev-vdW-DF2": [0.96, 2.8, -16.9, -11.8, -8.2], "r²SCAN+rVV10": [0.79, 2.83, -17.2, -12.1, -8.4], "optB88-vdW": [1.0, 2.84, -17.4, -12.2, -8.5], "RPBE": [1.24, 3.04, -19.5, -13.9, -10.0], "bonds_at_the_saddle": "C–O 1.86 Å", "log10_prefactor": 12.8}]}, "the_precursor_alone": {"about": "One dose and purge of the precursor on the clean face at 400 °C, in rev-vdW-DF2's simulation.", "gases_given_off_less_taken_up_per_nm2": {"CO(g)": 460, "RhCl(CO)2(g)": -220, "Cl2(g)": 110, "[RhCl(CO)2]2(g)": -4.0, "Cl(g)": 0.0063}, "left_on_each_nm2": {"Cl*": 7.1}, "doubt": "For its gases to leave at 400 °C, the model's crowding has to weaken their binding: Cl2's by at least 2.1 eV. On a real face they may stay, or react in another way.", "one_of_its_routes": "RhCl(CO)2(g) → Rh(s) + 1/2 Cl2(g) + 2 CO(g)", "steps": [{"step": "RhCl(CO)2(g) → RhCl(CO)2*", "values": "as above"}, {"step": "RhCl(CO)2* → RhCl(CO)* + CO*", "values": "as above"}, {"step": "RhCl(CO)* → RhCl* + CO*", "values": "as above"}, {"step": "RhCl* → Rh* + Cl*", "values": "as above"}, {"step": "CO* → CO(g)", "times": "2", "values": "as above"}, {"step": "2 Cl* → Cl2(g)", "times": "1/2", "values": "as above"}, {"step": "Rh* → Rh(s)", "values": "as above"}]}, "by_thermodynamics": {"about": "Each reactant's most favourable overall reaction by itself or with the film, whatever its rate, among the calculated solids and this network's gases, by rev-vdW-DF2's free energy at 300 °C.", "[RhCl(CO)2]2": {"reaction": "[RhCl(CO)2]2(g) → 2 Rh(s) + 2 C(s) + 2 CO2(g) + Cl2(g)", "electronic energy, and free energy at 200, 300 and 400 °C with each gas at 1 bar, in eV": {"rev-vdW-DF2": [-0.03, -0.9, -1.07, -1.24], "r²SCAN+rVV10": [0.23, -0.64, -0.81, -0.98], "optB88-vdW": [0.19, -0.68, -0.85, -1.02], "RPBE": [0.94, 0.07, -0.1, -0.27]}, "agreement": "The functionals agree on the sign at 300 °C, where they differ by up to 0.97 eV, or 137% of its mean size."}, "CH3OH": {"reaction": "CH3OH(g) → 1/4 CO2(g) + 3/4 CH4(g) + 1/2 H2O(g)", "electronic energy, and free energy at 200, 300 and 400 °C with each gas at 1 bar, in eV": {"rev-vdW-DF2": [-0.68, -0.99, -1.04, -1.09], "r²SCAN+rVV10": [-0.7, -1.01, -1.06, -1.11], "optB88-vdW": [-0.68, -0.99, -1.04, -1.1], "RPBE": [-0.78, -1.09, -1.15, -1.2]}, "agreement": "The functionals agree on the sign at 300 °C, where they differ by up to 0.11 eV, or 10% of its mean size."}}, "decomposition_in_the_gas": {"method": "Single points in Gaussian bases in our DFT code, on PBE0-D3(BJ) structures, for the single steps that a search with the learned potential OrbMol-v2 found likeliest. Saddles have transition-state theory's rates, and bonds that break without one a ceiling, from rejoining at every collision. The rates are for 10 Pa of the vapour in 100 Pa of N2, and are forward ones alone, so less is lost where the products rejoin. Surfaces, chains and routes of several steps aren't counted, and can be far faster. Against 5 measured rates of silanes' and aluminium alkyls' eliminations at high pressure, the rates were off by a mean factor of 18.1 in ωB97M-V, 19.8 in PBE0-D3(BJ) and 86.0 in r²SCAN-D4. As free-energy barriers, in ωB97M-V, 8 differences between them of over 0.2 eV (0.68 on average) were 29% off, and 100% had the right sign. So ωB97M-V missed our pass mark (tenfold, with differences under 50% off and 85% right in sign). No transition metal's rate was checked, nor the slowing at low pressure. These rates aren't in the simulation.", "[RhCl(CO)2]2": {"fastest_at_400_°C": "Rh2Cl2(CO)4 → Rh2Cl2(CO)3 + CO", "log10 of a ceiling on the calculated channels' forward rate per second at 200, 300 and 400 °C": {"ωB97M-V": [-3.2, 0.6, 3.3], "PBE0-D3(BJ)": [-6.4, -2.0, 1.1], "r²SCAN-D4": [-8.6, -3.8, -0.5], "ωB97M(2)": [-6.1, -1.8, 1.2]}, "notes_on_the_results": {"doubts": ["The splitting of Rh2Cl2(CO)4 isn't counted as decomposition. In ωB97M-V, under 0.1% of the formula units in 10 Pa are single RhCl(CO)2 at 100 °C, and 0.156% at 400 °C. The total lacks their reactions with each other, and the oligomers' own channels, but for a neutral ligand's loss."]}}, "CH3OH": {"fastest_at_400_°C": "CH3OH → CH3 + OH", "log10 of a ceiling on the calculated channels' forward rate per second at 200, 300 and 400 °C": {"ωB97M-V": [-27.2, -20.1, -15.0], "PBE0-D3(BJ)": [-26.3, -19.3, -14.4], "r²SCAN-D4": [-24.5, -17.9, -13.2], "ωB97M(2)": [-27.5, -20.3, -15.2], "CCSD(T)": [-26.8, -19.7, -14.8]}}}}, "simulated_growth": {"about": "Simulated every 25 °C. Growth is the metal's atoms a nm² in the last cycle, and counts from 0.15. It's unlimited, as in chemical vapour deposition, if it's over 30 or if a dose of the precursor by itself still deposits over a quarter as much after 200 to 1,900 s of it, on the shared steps, which lack any traps or routes that this cycle's add. That deposit may then still be changing, by tenfold or more. What one reactant deposits otherwise is named at about that share, and etching is a net loss of the metal. Such rates assume an endless supply of gas. Self-limited growth needn't be saturated, since the cycle may clear the residues that stop a reactant by itself. A window is where growth is self-limited, the metal's share of the deposit is within 9 at.% of the film's, the precursor doesn't go on depositing with its residues, and no foreign solid is named. One is named only if it's favoured at the end of every dose (in unlimited growth, of the precursor's), among the elements and the incomplete set of compounds, nearly all binary, that were calculated. The face also has to hold over one atom a nm² of each of its foreign elements, even if only in whole ligands, so a solid may be favoured within a window too. Of several, the one that gains most for each of its atoms is named, though another may be more stable. All four functionals put every checked deposition from a halide, a carbonyl or RuO4 too far uphill, by about half of its enthalpy's mean size, so a lack of growth, or etching, may be false even where they agree.", "doubt": "The precursor's carbon has no sink in the model's main runs, so any that stays shuts the face, and limits the growth by assumption. A lack of deposition by the precursor alone, or a window's upper end, is therefore no sign that it's stable. In the other limit, if its carbon can also become graphite with no barrier, which may be too easy, the precursor alone first goes on depositing at 250 °C in rev-vdW-DF2. Only bare C atoms and chains become graphite, so any other fragments can jam the face, and delay that by over 100 K. RhCl3 (which is assumed to be as volatile as RhI3) leaves as fast as its vapour pressure in the model allows at 475 to 650 °C in rev-vdW-DF2; 550 to 650 °C in r²SCAN+rVV10; 525 to 650 °C in optB88-vdW. That rate is an upper bound, and the pressure can be several powers of ten off, so any etching, onset or end of growth there is unsure. At 250 °C in rev-vdW-DF2; 300 to 325 °C in r²SCAN+rVV10; 250 to 275 °C in optB88-vdW the face grows under a layer of RhCl3*, whose volatility is assumed and whose size is rough, so that growth may be false.", "rev-vdW-DF2": {"outcomes": {"50 to 225 °C": "no growth of Rh", "250 to 400 °C": "unlimited growth", "425 to 650 °C": "unlimited growth, with solid C favoured"}, "°C": [100, 150, 200, 250, 300, 350, 400], "Rh in a cycle": [0, 0, 0.013, 0.46, 4.2, 29, 220], "Rh from the precursor alone, with no sink for its carbon": [0.021, 0, 0.0092, 0.24, 3.5, 29, 220], "Rh from the precursor alone, if its residues can form solids, and its carbon graphite, with no barrier": [0.021, 0, 0.0092, 0.24, 3.5, 29, 220], "still_changing_in_the_last_cycle": "100 °C", "C left in broken ligands by its first dose": [0, 0, 0, 0, 0, 0, 0], "at_225_°C_where_the_cycles_give_no_growth": {"left_on_each_nm2": {"RhCl3*": 2.2, "Cl*": 1.6}, "most_limiting_step": "2 Cl* → Cl2(g), in the dose and purge of [RhCl(CO)2]2. Its barrier on the bare face is 4.38 eV. Made ten times faster both ways, it raises the growth a few cycles later from 0.084 to 0.19, the most of 4 tried that pile up no residue. Over the last 20 of 200 more cycles the mean growth is 0.19 with that haste, and 0.084 without."}}, "r²SCAN+rVV10": {"outcomes": {"50 to 100 °C": "no growth of Rh", "125 °C": "no growth of Rh, with solid C favoured", "150 to 275 °C": "no growth of Rh", "300 to 400 °C": "unlimited growth", "425 to 650 °C": "unlimited growth, with solid C favoured"}, "°C": [100, 150, 200, 250, 300, 350, 400], "Rh in a cycle": [0, 0, 0, 0.013, 0.33, 3.1, 15], "Rh from the precursor alone, with no sink for its carbon": [0.019, 0, 0, 0.009, 0.17, 2.2, 15], "Rh from the precursor alone, if its residues can form solids, and its carbon graphite, with no barrier": [0.019, 0, 0, 0.009, 0.17, 2.2, 15], "still_changing_in_the_last_cycle": "125 °C", "earlier_cycles_that_did_grow_where_the_last_doesn't,_if_ten_or_more": {"150 °C": 10}, "C left in broken ligands by its first dose": [0, 0, 0, 0, 0, 0, 0], "at_275_°C_where_the_cycles_give_no_growth": {"left_on_each_nm2": {"RhCl3*": 2.2, "Cl*": 1.5}, "most_limiting_step": "2 Cl* → Cl2(g), in the dose and purge of [RhCl(CO)2]2. Its barrier on the bare face is 5.01 eV. Made ten times faster both ways, it raises the growth a few cycles later from 0.072 to 0.16, the most of 4 tried that pile up no residue. Over the last 20 of 200 more cycles the mean growth is 0.16 with that haste, and 0.072 without."}}, "optB88-vdW": {"outcomes": {"50 to 225 °C": "no growth of Rh", "250 to 400 °C": "unlimited growth", "425 to 650 °C": "unlimited growth, with solid C favoured"}, "°C": [100, 150, 200, 250, 300, 350, 400], "Rh in a cycle": [0, 0, 0.0098, 0.35, 3.6, 22, 160], "Rh from the precursor alone, with no sink for its carbon": [0, 0, 0.006, 0.18, 2.6, 22, 160], "Rh from the precursor alone, if its residues can form solids, and its carbon graphite, with no barrier": [0, 0, 0.006, 0.18, 2.6, 22, 160], "C left in broken ligands by its first dose": [0, 0, 0, 0, 0, 0, 0], "at_225_°C_where_the_cycles_give_no_growth": {"left_on_each_nm2": {"Cl*": 0.8}, "most_limiting_step": "2 Cl* → Cl2(g), in the dose and purge of [RhCl(CO)2]2. Its barrier on the bare face is 4.31 eV. Made ten times faster both ways, it raises the growth a few cycles later from 0.064 to 0.14, the most of 4 tried that pile up no residue. Over the last 20 of 200 more cycles the mean growth is 0.14 with that haste, and 0.064 without."}}, "RPBE": {"outcomes": {"50 to 125 °C": "no growth of Rh", "150 to 650 °C": "unlimited growth"}, "°C": [100, 150, 200, 250, 300, 350, 400], "Rh in a cycle": [0, 0.19, 6.5, 89, 540, 1700, 2500], "Rh from the precursor alone, with no sink for its carbon": [0.0086, 0.23, 6.5, 89, 540, 1700, 2500], "Rh from the precursor alone, if its residues can form solids, and its carbon graphite, with no barrier": [0.0086, 0.23, 6.5, 89, 540, 1700, 2500], "still_changing_in_the_last_cycle": "50 °C", "C left in broken ligands by its first dose": [0, 0, 0, 0, 0, 0, 0], "at_125_°C_where_the_cycles_give_no_growth": {"left_on_each_nm2": {"Cl*": 4.4, "RhCl3*": 1.1}, "most_limiting_step": "RhCl3* → RhCl3(g), in the dose and purge of CH3OH. Its barrier on the bare face is 3.10 eV. Made ten times faster both ways, it raises the growth a few cycles later from 0.041 to 0.078, the most of 3 tried that pile up no residue. Over the last 20 of 200 more cycles the mean growth is 0.073 with that haste, and 0.041 without. The gas's vapour pressure may be what limits it."}}, "rev-vdW-DF2, if every adsorbate crowds every other": {"50 to 225 °C": "no growth of Rh", "250 to 475 °C": "unlimited growth", "500 to 650 °C": "unlimited growth, with solid C favoured"}, "rev-vdW-DF2, if a metal atom can join or leave the film with one halogen, as at a kink": {"50 to 200 °C": "no growth of Rh", "225 to 400 °C": "unlimited growth", "425 to 650 °C": "unlimited growth, with solid C favoured"}}, "one_simulated_cycle": {"about": "Cycle 57 of rev-vdW-DF2's simulation at 250 °C, on each nm². Only the largest amounts are given.", "doses": [{"dose": "[RhCl(CO)2]2", "gases_given_off_less_taken_up": {"CO(g)": 0.92, "RhCl(CO)2(g)": -0.46, "Cl2(g)": 0.19}, "left_after_its_purge": {"RhCl3*": 2.1, "Cl*": 1.8}}, {"dose": "CH3OH", "gases_given_off_less_taken_up": {"Cl2(g)": 0.035}, "left_after_its_purge": {"Cl*": 2.7, "RhCl3*": 1.8}}]}, "simulated_window_up_to_400_°C": {"rev-vdW-DF2": "none", "r²SCAN+rVV10": "none", "optB88-vdW": "none", "RPBE": "none", "agreement": "No functional has one.", "rev-vdW-DF2, if every adsorbate crowds every other": "none", "rev-vdW-DF2, if a metal atom can join or leave the film with one halogen, as at a kink": "none"}}